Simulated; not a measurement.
{"formula": "K2Pb(SeO4)2", "space_group": "R-3m", "property": "Bader charges", "method": {"name": "r²SCAN, with Bader's analysis of the density", "program": "our DFT code", "known_error": "In our tests on over 100 crystals, our DFT code's and VASP's mean charges of an element differed by 0.01 e in the median, and by about 0.3 e at most, in perchlorates, where our DFT code's match a calculation with all the electrons."}, "notes": ["A Bader charge is not an oxidation state: in a salt it's usually smaller, and in an alloy it also counts how the atoms share the space.", "Our own script averages the atoms' charges, and gives any maximum of the density on a bond between two like atoms of a non-metal or metalloid to those atoms.", "The values leave out spin–orbit coupling.", "The remaining notes are on the crystal's structure and ground state.", "The gap in r²SCAN is typically 20 to 30% too narrow, by our tests.", "With spin–orbit coupling a gap in r²SCAN is usually too narrow, so it needn't be nearer the real one than the gap without."], "structure": {"cell": {"a": 5.699, "c": 21.149}, "sites": [["K", "6c", 0, 0, 0.1996], ["Pb", "3a", 0, 0, 0], ["Se", "6c", 0, 0, 0.4012], ["O", "6c", 0, 0, 0.3238], ["O", "18h", 0.1578, 0.8422, 0.5726]], "relaxed_in": "r²SCAN", "starting_structure": "a calculated one, made by putting other elements into a structure from the Materials Project or the Crystallography Open Database and relaxing it with the learned potential PET-OMat"}, "values": {"mean_charges_e": {"K": 0.89, "Pb": 1.54, "Se": 2.95, "O": -1.15}, "mean_basin_volumes_Å3": {"K": 18.1, "Pb": 21.4, "Se": 8.1, "O": 15.6}}, "ground_state": {"method": "r²SCAN", "program": "our DFT code", "energy_above_hull_meV_per_atom": 0, "magnetic_order": "none"}, "run_times": {"this_property": ["Our DFT code, r²SCAN single point with Bader charges (13 atoms, 196 k-points): 18 s on 4 vCPUs (Intel Xeon)."]}}